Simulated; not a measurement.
{"material": "amorphous Si₈₉Al₁₁ oxynitride with 35% N", "nominal_atomic_percent": {"Al": 4.14, "N": 21.82, "O": 40.52, "Si": 33.52}, "how_its_cells_were_made": "The learned potential PET-MAD-S 1.6 cooled 6 melts of about 101 atoms (starting temperature 3900 to 4400 K) at 87 to 97 K/ps, with its pressure corrected to DFT's, to 45% of their starting temperature, and then to 300 K in a few ps. VASP, in r²SCAN+rVV10 without spin, then relaxed each glass's atoms and volume at 0 K. Springs kept the hot anions from pairing. So fast a quench leaves more disorder than a real glass has, and the composition may really crystallise or unmix.", "cell": "Number 6 of 6. One cell's values scatter about the glass's.", "atoms_in_the_cell": {"Al": 4, "N": 22, "O": 41, "Si": 34}, "structure": {"method": "A learned potential's quench, last relaxed in r²SCAN+rVV10 by our DFT code.", "cubic_cell_side_angstrom": 10.733, "positions_angstrom": {"Al": [[10.39, 3.6, 8.23], [6.13, 10.39, 4.72], [1.34, 1.44, 7.99], [10.4, 6.25, 4.34]], "N": [[2.49, 0.11, 2.58], [4.06, 6.37, 3.52], [0.42, 2.5, 6.71], [5.12, 7.16, 9.37], [7.57, 9.25, 5.35], [4.97, 5.29, 6.11], [0.24, 4.53, 4.6], [9.46, 9.02, 7.49], [6.06, 4.9, 3.07], [4.73, 9.98, 0.71], [2.18, 3.91, 0.23], [1.39, 6.08, 1.98], [8.83, 10.25, 9.88], [7.48, 5.98, 9.81], [5.25, 10.07, 3.12], [3.25, 8.98, 8.99], [10.65, 3.69, 1.75], [6.89, 1.62, 9.69], [4.03, 5.17, 1.07], [9.27, 5.94, 2.92], [7.04, 6.42, 4.62], [10.38, 10.03, 1.66]], "O": [[9.83, 0.18, 5.85], [7.65, 3.78, 0.67], [1.13, 1.48, 0.9], [0.91, 7.67, 6.79], [5.17, 3.11, 7.97], [2.72, 0.93, 7.14], [7.25, 4.72, 7.43], [1.98, 9.94, 0.27], [6.05, 6.9, 1.32], [0.63, 2.6, 9.38], [6.17, 3.11, 5.58], [9.35, 6.43, 8.09], [4.82, 3.06, 10.49], [0.34, 4.93, 7.35], [3.09, 6.08, 8.11], [0.75, 10.62, 8.72], [9.41, 7.14, 5.6], [3.87, 2.46, 2.11], [1.83, 2.76, 3.45], [1.32, 7.38, 4.27], [2.52, 4.51, 6.06], [9.81, 5.6, 0.27], [3.52, 1.34, 4.67], [7.17, 7.31, 7.16], [2.36, 9.67, 5.5], [8.64, 2.51, 6.04], [7.56, 9.93, 1.44], [6.34, 1.47, 1.57], [4.29, 0.83, 9.23], [8.85, 1.46, 0.88], [7.75, 0.28, 7.49], [3.27, 7.23, 5.89], [0.36, 8.45, 9.5], [4.91, 10.4, 6.01], [10.27, 1.96, 4.04], [9.04, 3.85, 9.22], [6.13, 9.79, 9.18], [2.99, 8.32, 2.28], [8.12, 3.7, 3.89], [2.45, 6.81, 10.36], [7.16, 1.07, 4.38]], "Si": [[7.73, 6.11, 8.1], [1.98, 8.14, 5.67], [10.0, 1.76, 5.62], [2.41, 5.56, 0.64], [1.14, 10.69, 1.48], [2.47, 7.0, 3.02], [6.14, 6.72, 10.46], [7.74, 5.24, 3.48], [5.41, 5.76, 4.51], [5.29, 2.12, 9.27], [2.94, 1.64, 3.2], [1.71, 9.4, 9.56], [7.64, 7.61, 5.62], [8.57, 10.07, 6.45], [7.39, 0.09, 9.07], [5.05, 5.87, 2.16], [8.52, 4.76, 10.42], [6.08, 10.57, 1.7], [10.05, 9.6, 8.95], [7.49, 2.54, 4.87], [3.42, 0.22, 5.87], [3.81, 9.76, 2.2], [0.95, 4.12, 6.09], [3.51, 7.25, 9.18], [0.3, 3.25, 3.4], [5.89, 4.04, 6.85], [9.02, 10.54, 0.93], [7.42, 2.14, 0.54], [10.42, 5.41, 1.76], [3.43, 5.75, 6.58], [10.07, 7.49, 7.13], [4.59, 10.0, 9.72], [0.81, 2.93, 0.39], [3.76, 3.48, 0.86]]}}, "density": {"method": "The volume that VASP's r²SCAN+rVV10 gave after the learned potential's quench.", "known_error": "It was 4% from the measured density (root mean square) in 45 oxide glasses and dense films.", "g_per_cm3": 2.72}, "thermal_conductivity": {"method": "Calculated by the harmonic theory of Allen and Feldman, in r²SCAN+rVV10 without spin, by our plane-wave PAW DFT code. That relaxed the cell's atoms again at its volume, to 0.003 eV/Å, and found its force constants by perturbation theory, at 500 eV and Γ. They were interpolated to 4×4×4 wavevectors, with the long-ranged forces of the Born charges. A mode's diffusivity sums its couplings to the others by the heat flux, and we gave that sum's delta function a Gaussian's standard deviation of 1.6 meV, which is four spacings of the lower half of the modes. The modes have Bose–Einstein statistics, and the structure is frozen at every temperature. Anharmonicity, the long free paths of sound waves, any electrons' heat and a film's interfaces are left out.", "known_error": "It usually reads low, and it failed its check on films. For about 55 bulk oxide glasses at room temperature, it gave a median 0.8 of the measured value, and 0.65 to 1.1 for eight in ten. About a quarter of those were measured as diffusivities, which we multiplied by our own heat capacities. For 19 oxide and nitride films the median was 0.8 too, but that range was 0.5 to 1.6, and it predicted the changes between one laboratory's films no better than assuming none. In–Zn and In–Ga–Zn oxides read 0.45 to 0.75, and no oxide of Hf or Zr could be checked. Other temperatures are nearly unchecked, and the cold values can be much lower still, as Si₃N₄'s was at 100 K.", "at_300_k_w_per_m_k": 1.09, "along_x_y_and_z_at_300_k_w_per_m_k": [1.25, 0.915, 1.1], "by_temperature_w_per_m_k": {"100 K": 0.456, "150 K": 0.687, "200 K": 0.86, "250 K": 0.99, "300 K": 1.09, "400 K": 1.23, "500 K": 1.31, "600 K": 1.37}}, "dielectric_response": {"method": "Perturbation theory in r²SCAN+rVV10 by our DFT code, on a shifted 2×2×2 mesh, with the ions' part from the harmonic modes at Γ. One soft mode can dominate that part in a cell.", "known_error": "These weren't themselves checked against measurements. In 356 oxide cells both constants were a median 2% above those of a method in VASP, whose static constant erred by about 25% against measured oxides. That one was 1.6 to 1.8 times too high for five of nine films with much La or Zr, and only 0.4 to 0.6 of the four highest measured constants, those of Nb₂O₅, SrTa₂O₆, LaLuO₃ and a bismuth borate.", "electronic_dielectric_constant": 2.93, "static_dielectric_constant": 6.0, "mean_born_charges_e": {"Al": 2.8, "N": -2.11, "O": -1.8, "Si": 3.2}}, "run_times": ["r²SCAN+rVV10 relaxation, perturbation theory with a field and Allen–Feldman sums in our DFT code (101 atoms): 351 s on 16 vCPUs (AMD EPYC)."]}